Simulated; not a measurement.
{"material": "Y4Rh9Si5", "space_group": "R-3m (166)", "method": "Plane-wave PAW DFT in our DFT code, on a perfect, fully ordered crystal, which may really be disordered, or stable only at another pressure or temperature. The main method, r²SCAN, relaxed it at 0 K within its space group, and searched its primitive cell for a lower electronic or magnetic state. Its Fermi surface is in r²SCAN, PBEsol, LAK (the meta-GGA of Lebeda, Aschebrock and Kümmel), HSE06 and r²SCAN with spin–orbit coupling, all from that structure and any moments, with no further search. Spin–orbit coupling is left out unless it's named. The interpolated bands were cut into sheets at a row of energies, for a thermal mean at 295 K, and Chambers's formula was summed over the electrons' semiclassical orbits on them, without magnetic breakdown. Except in any section on phonons, the scattering isn't calculated. Every state is assumed to have either the same mean free path λ or the same relaxation time, whose size then cancels from the weak-field Hall coefficient. In r²SCAN, PBEsol, LAK, HSE06 and r²SCAN with spin–orbit coupling the sheets are the program's coarser ones, since the run with the usual ones failed. The Hall tensors for assumed scattering in r²SCAN, PBEsol, LAK, HSE06 and r²SCAN with spin–orbit coupling, at 295 K, and any bands' parts of them, come instead from further runs, in which our own code summed the weak-field limit of Chambers's formula over the sheets' triangles, with no orbits. Those sheets were cut at the usual accuracy, though in PBEsol, HSE06 and r²SCAN with spin–orbit coupling without the program's optional refinement.", "definitions": "The Hall tensor R is that of E = (R B) × J, and is negative for electrons. Its mean is a third of its trace. The Hall density is 1/|eR|, from that mean, and counts the carriers only for a single round pocket. ρλ is the resistivity times an equal path, and its mean is that of the mean conductivity. The Hall mobility is the size of the mean R over the mean resistivity, so in an anisotropic metal it mixes directions. It's left out where the anisotropy is extreme, or puts it above the mobility for every choice of axes. The ballistic conductance is per area of the named plane. x lies along a, y in the plane of a and b, and z at right angles to both.", "tests": "Our tests, as shares of a Hall tensor's largest component (or of 0.5e-10 m³/C, if that is more), for assumed scattering: in the main method, finer meshes and sheets moved about 4,000 metals' tensors at 0 K by a median 0.3%, about one in 100 by over 10%, and the worst by 56%. Our own sum over the triangles stands in for the orbits where the usual sheets failed, where ρλ differs over tenfold between directions, or where the tensors at 0 and 295 K lie very far apart. In PBEsol, VASP with BoltzTraP2 repeated 131 cells of up to 8 atoms within a median 2.5% for equal paths and 5% for equal times, though a tenth were over about 20% off, and the worst 73%. The finer settings moved the mean transverse magnetoresistance at 100 T nm by a median 0.3% of itself and up to 20%, where it's over 0.001%. HSE06's k-mesh is twice as coarse as the others', and neither it nor the phonons' meshes were tested.", "lab_check": "Our Hall coefficients missed their lab check, which was fixed beforehand for equal paths. In 15 nonmagnetic compounds at room temperature, two of them silicides and none an aluminide, the main method's differed from the measured ones by a median 59%, with one sign wrong, and 5 of 14 elements' signs were wrong too. For equal times the compounds' differed by 57%, with no sign wrong. With the phonons' own scattering they differed by 39%, with no sign wrong, in the 14 that gave a value. Most of the measurements are of films or were read off figures, and three doubtful ones were left out. Other studies of three of our worst misses, which we looked for only afterwards, differ from those used by up to tenfold and lie nearer to ours, so these figures may overstate our errors up to twofold.", "doubts": ["Some of these results are doubtful; see the notes after them."], "with_the_phonons'_scattering": "Its phonons weren't calculated, so its stability is unchecked too.", "Hall_coefficient_at_295_K_for_assumed_scattering_1e-10_m3_C": {"r²SCAN": {"equal_mean_free_paths": {"field along a": 3.64, "field along c": 7.34, "mean": 4.87}, "equal_relaxation_times": {"field along a": 3.98, "field along c": 8.16, "mean": 5.38}}, "PBEsol": {"equal_mean_free_paths": {"field along a": 3.9, "field along c": 8.06, "mean": 5.29}, "equal_relaxation_times": {"field along a": 4.28, "field along c": 8.07, "mean": 5.54}}, "LAK": {"equal_mean_free_paths": {"field along a": 3.38, "field along c": 6.85, "mean": 4.53}, "equal_relaxation_times": {"field along a": 3.94, "field along c": 8.32, "mean": 5.4}}, "HSE06": {"equal_mean_free_paths": {"field along a": 3.94, "field along c": 10.4, "mean": 6.09}, "equal_relaxation_times": {"field along a": 5.21, "field along c": 12.8, "mean": 7.75}}, "r²SCAN with spin–orbit coupling": {"equal_mean_free_paths": {"field along a": 3.39, "field along c": 8.55, "mean": 5.11}, "equal_relaxation_times": {"field along a": 4.3, "field along c": 8.38, "mean": 5.66}}}, "its_mean_for_equal_paths": {"sign": "All 5 methods with a value have it positive, though they share that assumption.", "range_across_methods_1e-10_m3_C": 1.56, "as_percent_of_their_mean_size": 30.0}, "from_that_mean": {"r²SCAN": {"sign": "as of holes", "Hall_density_1e22_per_cm3": 1.28, "Hall_density_per_atom": 0.209, "Hall_mobility_for_each_nm_of_path_cm2_V_s": 2.44}, "PBEsol": {"sign": "as of holes", "Hall_density_1e22_per_cm3": 1.18, "Hall_density_per_atom": 0.192, "Hall_mobility_for_each_nm_of_path_cm2_V_s": 2.7}, "LAK": {"sign": "as of holes", "Hall_density_1e22_per_cm3": 1.38, "Hall_density_per_atom": 0.224, "Hall_mobility_for_each_nm_of_path_cm2_V_s": 2.2}, "HSE06": {"sign": "as of holes", "Hall_density_1e22_per_cm3": 1.02, "Hall_density_per_atom": 0.167, "Hall_mobility_for_each_nm_of_path_cm2_V_s": 2.75}, "r²SCAN with spin–orbit coupling": {"sign": "as of holes", "Hall_density_1e22_per_cm3": 1.22, "Hall_density_per_atom": 0.199, "Hall_mobility_for_each_nm_of_path_cm2_V_s": 2.5}}, "by_band_in_r²SCAN_for_equal_paths": {"about": "The bands near the Fermi level, upwards in energy, but for those with next to no part. Two that a screw axis sticks together on a face of the zone count as one.", "bands": [{"percent_of_the_conductivity": 2.2, "part_of_the_mean_Hall_coefficient_1e-10_m3_C": 0.865}, {"percent_of_the_conductivity": 17.0, "part_of_the_mean_Hall_coefficient_1e-10_m3_C": 3.2}, {"percent_of_the_conductivity": 68.3, "part_of_the_mean_Hall_coefficient_1e-10_m3_C": 3.4}, {"percent_of_the_conductivity": 11.7, "part_of_the_mean_Hall_coefficient_1e-10_m3_C": -2.17}, {"percent_of_the_conductivity": 0.7, "part_of_the_mean_Hall_coefficient_1e-10_m3_C": -0.414}, {"percent_of_the_conductivity": 0.0, "part_of_the_mean_Hall_coefficient_1e-10_m3_C": -0.006}]}, "magnetoresistance": {"about": "The rise of the resistivity in a field, in % and to no finer than 0.001, for equal paths. It depends only on the field times the path. A mean is over fields and currents along x, y and z. These values have no lab check.", "transverse_mean": {"r²SCAN": {"100 T nm": 4.0, "1000 T nm": 78.0}, "PBEsol": {"100 T nm": 4.2, "1000 T nm": 78.0}, "LAK": {"100 T nm": 3.9, "1000 T nm": 76.0}, "HSE06": {"100 T nm": 3.6, "1000 T nm": 75.0}, "r²SCAN with spin–orbit coupling": {"100 T nm": 3.8, "1000 T nm": 77.0}}, "longitudinal_mean": {"r²SCAN": {"100 T nm": 1.7, "1000 T nm": 33.0}, "PBEsol": {"100 T nm": 1.8, "1000 T nm": 33.0}, "LAK": {"100 T nm": 1.7, "1000 T nm": 32.0}, "HSE06": {"100 T nm": 1.6, "1000 T nm": 34.0}, "r²SCAN with spin–orbit coupling": {"100 T nm": 1.6, "1000 T nm": 32.0}}, "in_r²SCAN_at_100_T_nm": {"field along x": {"current along x": 2.3, "current along y": 4.2, "current along z": 4.1}, "field along y": {"current along x": 4.2, "current along y": 2.3, "current along z": 4.1}, "field along z": {"current along x": 3.8, "current along y": 3.8, "current along z": 0.61}}}, "Fermi_surface": {"r²SCAN": {"rho_lambda_1e-16_ohm_m2": {"along a": 30.8, "along c": 11.8, "mean": 20.0}, "mean_speed_1e5_m_s": 4.45, "ballistic_conductance_1e15_S_m2": {"(0001)": 0.516, "(10-10)": 0.279, "(11-20)": 0.279, "(10-11)": 0.284}}, "PBEsol": {"rho_lambda_1e-16_ohm_m2": {"along a": 30.4, "along c": 11.4, "mean": 19.5}, "mean_speed_1e5_m_s": 4.32, "ballistic_conductance_1e15_S_m2": {"(0001)": 0.531, "(10-10)": 0.285, "(11-20)": 0.285, "(10-11)": 0.29}}, "LAK": {"rho_lambda_1e-16_ohm_m2": {"along a": 31.3, "along c": 12.2, "mean": 20.6}, "mean_speed_1e5_m_s": 4.42, "ballistic_conductance_1e15_S_m2": {"(0001)": 0.496, "(10-10)": 0.273, "(11-20)": 0.273, "(10-11)": 0.278}}, "HSE06": {"rho_lambda_1e-16_ohm_m2": {"along a": 33.4, "along c": 13.2, "mean": 22.1}, "mean_speed_1e5_m_s": 5.21, "ballistic_conductance_1e15_S_m2": {"(0001)": 0.46, "(10-10)": 0.257, "(11-20)": 0.257, "(10-11)": 0.26}}, "r²SCAN with spin–orbit coupling": {"rho_lambda_1e-16_ohm_m2": {"along a": 31.6, "along c": 12.0, "mean": 20.4}, "mean_speed_1e5_m_s": 4.37, "ballistic_conductance_1e15_S_m2": {"(0001)": 0.507, "(10-10)": 0.273, "(11-20)": 0.273, "(10-11)": 0.278}}}, "at_0_K": {"Hall_coefficient_1e-10_m3_C": {"r²SCAN": {"equal_mean_free_paths": {"field along a": 3.47, "field along c": 9.77, "mean": 5.57}, "equal_relaxation_times": {"field along a": 3.35, "field along c": 10.2, "mean": 5.64}}}, "largest_change_of_a_component_with_finer_meshes_and_sheets_in_r²SCAN": {"equal_mean_free_paths": {"1e-10_m3_C": 0.004, "percent_of_the_largest_component": 0.0}, "equal_relaxation_times": {"1e-10_m3_C": 0.01, "percent_of_the_largest_component": 0.1}}}, "copper_calculated_likewise": {"Hall_coefficient_at_295_K_1e-10_m3_C": {"with_the_phonons'_scattering": {"r²SCAN": -0.399, "PBEsol": -0.389, "RPBE": -0.477}, "equal_mean_free_paths": {"r²SCAN": -0.357, "PBEsol": -0.358, "LAK": -0.35, "HSE06": -0.375}, "equal_relaxation_times": {"r²SCAN": -0.452, "PBEsol": -0.453, "LAK": -0.444, "HSE06": -0.472}}, "transverse_magnetoresistance_at_100_T_nm_percent": {"r²SCAN": 0.027, "PBEsol": 0.027, "LAK": 0.027, "HSE06": 0.028}}, "structure_in_r²SCAN": {"conventional_cell": {"lengths_A": [5.5064, 5.5064, 33.4784], "angles_deg": [90.0, 90.0, 120.0]}, "primitive_vectors_A": [[2.7532, 1.5896, 11.1595], [-2.7532, 1.5896, 11.1595], [0.0, -3.1791, 11.1595]], "fractional_sites": [["Y", 0.3513, 0.3513, 0.3513], ["Y", 0.6487, 0.6487, 0.6487], ["Y", 0.4489, 0.4489, 0.4489], ["Y", 0.5511, 0.5511, 0.5511], ["Rh", 0.0, 0.0, 0.5], ["Rh", 0.5, 0.0, 0.0], ["Rh", 0.0, 0.5, 0.0], ["Rh", 0.1078, 0.6089, 0.1078], ["Rh", 0.1078, 0.1078, 0.6089], ["Rh", 0.6089, 0.1078, 0.1078], ["Rh", 0.8922, 0.3911, 0.8922], ["Rh", 0.3911, 0.8922, 0.8922], ["Rh", 0.8922, 0.8922, 0.3911], ["Si", 0.0, 0.0, 0.0], ["Si", 0.1118, 0.1118, 0.1118], ["Si", 0.8882, 0.8882, 0.8882], ["Si", 0.2216, 0.2216, 0.2216], ["Si", 0.7784, 0.7784, 0.7784]]}, "notes_on_the_results": {"doubts": ["In r²SCAN its ρλ differs 2.6-fold between directions, so a polycrystal's Hall coefficient can lie far from this mean."]}, "run_times": ["r²SCAN relaxation of the crystal, with a search for lower electronic states, in our DFT code (18 atoms): 539 s on 32 vCPUs (Intel Xeon).", "r²SCAN Fermi sheets at 295 K, with their orbits in a magnetic field, in our DFT code, in which at least one calculation stopped for want of memory: 199 s on 16 vCPUs (AMD EPYC).", "r²SCAN Fermi sheets at 295 K, with their orbits in a magnetic field, in our DFT code (18 atoms): 174 s on 16 vCPUs (AMD EPYC).", "r²SCAN Fermi sheets at 0 K, with their orbits in a magnetic field, in our DFT code, 2 runs (18 atoms): 110 to 146 s each on 16 vCPUs (AMD EPYC, Intel Xeon).", "PBEsol Fermi sheets at 295 K, with their orbits in a magnetic field, in our DFT code, in which at least one calculation stopped for want of memory: 176 s on 16 vCPUs (AMD EPYC).", "PBEsol Fermi sheets at 295 K, with their orbits in a magnetic field, in our DFT code (18 atoms): 142 s on 16 vCPUs (Intel Xeon).", "LAK Fermi sheets at 295 K, with their orbits in a magnetic field, in our DFT code, in which at least one calculation stopped for want of memory: 167 s on 16 vCPUs (AMD EPYC).", "LAK Fermi sheets at 295 K, with their orbits in a magnetic field, in our DFT code (18 atoms): 119 s on 16 vCPUs (AMD EPYC).", "HSE06 Fermi sheets at 295 K, with their orbits in a magnetic field, in our DFT code, in which at least one calculation stopped for want of memory: 775 s on 16 vCPUs (Intel Xeon).", "HSE06 Fermi sheets at 295 K, with their orbits in a magnetic field, in our DFT code (18 atoms): 151 s on 16 vCPUs (AMD EPYC).", "r²SCAN with spin–orbit coupling Fermi sheets at 295 K, with their orbits in a magnetic field, in our DFT code, in which at least one calculation stopped for want of memory: 923 s on 16 vCPUs (Intel Xeon).", "r²SCAN with spin–orbit coupling Fermi sheets at 295 K, with their orbits in a magnetic field, in our DFT code (18 atoms): 306 s on 16 vCPUs (Intel Xeon).", "r²SCAN Fermi sheets at 295 K, for the sum over their triangles, in our DFT code (18 atoms): 669 s on 16 vCPUs (AMD EPYC).", "PBEsol Fermi sheets at 295 K, for the sum over their triangles, in our DFT code (18 atoms): 111 s on 16 vCPUs (AMD EPYC).", "LAK Fermi sheets at 295 K, for the sum over their triangles, in our DFT code, 2 runs (18 atoms): 181 to 828 s each on 16 vCPUs (AMD EPYC, Intel Xeon).", "HSE06 Fermi sheets at 295 K, for the sum over their triangles, in our DFT code (18 atoms): 315 s on 16 vCPUs (AMD EPYC).", "r²SCAN with spin–orbit coupling Fermi sheets at 295 K, for the sum over their triangles, in our DFT code, in which at least one calculation stopped for want of memory: 581 s on 16 vCPUs (Intel Xeon).", "r²SCAN with spin–orbit coupling Fermi sheets at 295 K, for the sum over their triangles, in our DFT code (18 atoms): 200 s on 32 vCPUs (AMD EPYC)."]}